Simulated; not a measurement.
{"formula": "Sc3Pt2Ga", "space_group": "P4/mmm", "property": "plasma frequency and Fermi velocity", "method": {"name": "r²SCAN", "program": "The DFT code and BoltzTraP2 26.3.1", "known_error": "In our tests on 28 metals, its plasma frequencies missed the measured ones by 13% in the median and were mostly too high, most of all in the magnets Fe and FeSn, at 1.7 and 2.6 times the measured."}, "notes": ["BoltzTraP2 interpolated the bands from 440 irreducible k-points. The sums over the Fermi surface are at 300 K, without spin–orbit coupling. The plasma frequency is Drude's, unscreened. All electrons are taken to have one mean free path λ, which isn't calculated. Correlations that make electrons heavier are left out."], "structure": {"cell": {"a": 3.359, "c": 9.569}, "sites": [["Sc", "1a", 0, 0, 0], ["Sc", "2g", 0, 0, 0.3273], ["Pt", "2h", 0.5, 0.5, 0.1679], ["Ga", "1d", 0.5, 0.5, 0.5]], "relaxed_in": "r²SCAN", "starting_structure": "a calculated one from the Alexandria database"}, "values": {"plasma_frequency_eV": 4.88, "rms_fermi_velocity_1e5_m_per_s": 6.03, "resistivity_times_mean_free_path_1e-16_ohm_m2": 13.3, "lowest_plasma_frequency_eV": 3.48, "highest_plasma_frequency_eV": 5.45, "resistivity_times_mean_free_path_along_best_axis_1e-16_ohm_m2": 10.8, "resistivity_times_mean_free_path_along_worst_axis_1e-16_ohm_m2": 24.4}, "ground_state": {"method": "r²SCAN", "program": "dft", "energy_above_hull_meV_per_atom": 35, "magnetic_order": "none"}, "notes_on_the_results": {"notes": ["The plasma frequency is 5.45 eV in the ab plane and 3.48 along c, with a root mean square of 4.88. On their own k-mesh, these sums have 0.45 states per eV and atom at the Fermi level.", "The resistivity times λ is 10.8 × 10⁻¹⁶ Ω m² in the ab plane and 24.4 along c, with a harmonic mean of 13.3."]}, "run_times": {"this_property": ["r²SCAN single point with band energies, 4 runs (6 atoms, 384 k-points): from 10 s (bands at 84 k-points) to 19 s (bands at 320 k-points) on 4 vCPUs (Intel Xeon), summing to 56 s.", "r²SCAN single point with band energies (6 atoms, 384 k-points, bands at 440 k-points): 6 s on 16 vCPUs (Intel Xeon).", "BoltzTraP2, band interpolation and Boltzmann transport, 3 runs (6 atoms, 5 bands): from 8 s (84 irreducible k-points) to 10 s (192 irreducible k-points) on 4 vCPUs (AMD EPYC), summing to 27 s.", "Together these used 7.1 vCPU-minutes."]}}